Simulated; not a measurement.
{"what": "Modifying a surface, as before an etch: added S, on bare InP(110)", "coverage": "6 S atoms in the cell, which is 4.1 per nm², or 1 for each (1×1) cell of the unreconstructed face", "series": "The coverage changes, through 1, 3, 6, 12, 18 and 24 in the cell.", "method": "Plane-wave PAW DFT in our DFT code, with a smooth cutoff centred on 570 eV, a Γ-centred 3×3 mesh, a dipole correction, and Gaussian smearing of 0.02 eV, extrapolated to zero. Slabs and gases were relaxed in r²SCAN+rVV10. RPBE, rev-vdW-DF2 and HSE06 are single points on the r²SCAN+rVV10 structures and lattice, and of those only rev-vdW-DF2 has dispersion. The cell keeps the untreated lattice, so a modified layer can be strained. Energies have no zero-point, thermal or spin–orbit terms, and none is a barrier. Each slab's energy had a search for lower electronic states, spin-polarised ones included (a lighter one in HSE06). Each gas is the lowest of a few shapes, in each functional's own lowest spin, which needn't be the measured ground state.", "starting_surface": "In₃₀P₃₀, over 147.0 Å². The slab was cut from the bulk crystal, with 5 atomic layers and a bare, relaxed back. The lowest 2 are held.", "search": "Basin hopping with short anneals, on the learned potentials PET-MAD-XS and PET-MAD-S (1.6), which have no spin, tried 7,432 structures, with the added atoms on the surface, in its bonds and beneath it. From the lowest, 200 more were tried on another learned potential. The lowest structures at a neighbouring coverage (after a further search) and with other added elements were also tried here, first on a learned potential. The surface's own atoms could move, but none was added or lost. A structure didn't count if a molecule had come off, if two like added atoms had bonded, if one lay among the held atoms, or if it stood over 6 Å above the starting top. DFT calculated 17 of them and relaxed 6, with PET-MAD-S choosing the optimiser's steps. The lowest in this cell needn't be the real surface's form, nor one that it can reach.", "known_errors": "This kind's check against measurements passed for structures, and missed for energies and levels. In r²SCAN+rVV10, 25 bond lengths of adatoms on metals, Si and Ge were off by a mean 1.3% (0.03 Å), and the commonest site was right in all 30 layers, though for I on Ni(100) the lowest structure was a rebuilt one, and not the measured overlayer. It overbound H, O, Cl and I on metals by a mean 12% of the bond to the free atom (0.41 eV in 14 cases, against a mark of 8%), and by 28% in the four with a halogen. On those 14, rev-vdW-DF2 erred by 12% and RPBE by 5%. They take the lowest calculated coverage, which can be below the measured one. In r²SCAN+rVV10, eight changes of a work function, ionisation energy or electron affinity were off by a mean 38% (0.51 eV, against a mark of 25%), and 11 of 12 measured signs were right. The largest error was 87% (2.6 eV), for O on diamond, where the search found a rebuilt layer that the real surface needn't have. No binding energy was checked on a semiconductor. Against nine measured enthalpies of reactions among main-group gases, the bare electronic energies were off by a mean 2% (0.16 eV) in r²SCAN+rVV10, 8% in RPBE, 5% in rev-vdW-DF2 and 2% in HSE06. Against four of tungsten's fluorides, which also lack spin–orbit coupling, r²SCAN+rVV10 overbound by a mean 7% (0.9 eV). Removal energies haven't been checked against measurements, and aren't etch rates. They can jump by several eV between coverages, with how well the hole heals. Of about 1,600 whose remaining atoms another calculation also reached, a fifth were over 10% lower with the rest in its lowest known form. RPBE's removal energies can be far below the others'. In one test each on Si, TiN and HfO₂, relaxing the slabs in RPBE at its own volume raised them by 1, 5 and 19% (up to 0.65 eV), which closed under a fifth of that difference. A second search, twice as hard and from another seed, ended over 0.05 eV a cell above or below the first in 3 of 78 plain overlayers, and in 33 of 76 rebuilt layers. Those 33 differed by a median 3% of the mean reaction energy (0.04 eV), and four by over 10%. On the same structures and one k-point, VASP differed from our DFT code by a mean 0.7% in both 173 reaction energies (0.01 eV) and 100 removal energies (0.03 eV). Lower structures can still have been missed. A rebuilt layer's shift of levels depends on the structure that its search ended in, which all the methods share. In 76 such layers a second search moved it by a mean 22% (0.24 eV) in r²SCAN+rVV10, and by up to 2 eV, with a change of sign. It moved 78 plain overlayers' shifts by a mean 4%, and seven of those by 0.05 to 0.5 eV.", "lowest_structure_in_r²SCAN+rVV10": "Back bonds broken in the cell: 6. Added atoms that lie beneath a neighbour: 0. Atoms other than H, N, O, S and halogens that lie over 1.2 Å from the starting places that they best match: 2 P (up to 4.7 Å; 2 lifted by over 1.5 Å, and at most 1.7). New bonds among the surface's own atoms: 2 P–P.", "reaction_energies_eV (negative is downhill)": [{"reaction": "1/2 S₂(g) → S(surface)", "mean_from_the_starting_surface": {"r²SCAN+rVV10": -1.7, "RPBE": -1.3, "rev-vdW-DF2": -1.63, "HSE06": -1.53}, "methods_on_its_sign": "they agree", "mean_from_3_to_6_in_the_cell": {"r²SCAN+rVV10": -1.73, "RPBE": -1.33, "rev-vdW-DF2": -1.66, "HSE06": -1.56}}, {"reaction": "S(g) → S(surface)", "mean_from_the_starting_surface": {"r²SCAN+rVV10": -4.12, "RPBE": -3.64, "rev-vdW-DF2": -4.09, "HSE06": -3.85}, "methods_on_its_sign": "they agree"}, {"reaction": "H₂S(g) → S(surface) + H₂(g)", "mean_from_the_starting_surface": {"r²SCAN+rVV10": -0.88, "RPBE": -0.53, "rev-vdW-DF2": -0.86, "HSE06": -0.58}, "methods_on_its_sign": "they agree"}], "taking_off_an_atom": {"about": "The energy to take one atom of the surface into the gas, alone or with ligands from within 5 Å. PET-MAD-S ranked up to 12 unlike atoms that have enough within that reach, mostly with only their own and the nearest others, and DFT relaxed what the easiest of those left behind. That had no further search, so each value is an upper bound on its reaction's energy in this cell. A lone atom was taken from a modified site. Bonds and moves are net changes, since a like atom can drop into the hole. Only these products were tried.", "from_this_surface": [{"leaves_as": "In(g)", "its_unpaired_electrons_in_r²SCAN+rVV10": 1, "energy_eV": {"r²SCAN+rVV10": 5.32, "RPBE": 4.44, "rev-vdW-DF2": 4.82, "HSE06": 5.02}, "methods_on_the_sign": "they agree", "bonds_cut": {"In–P": 2, "In–S": 2}, "net_bonds_gained_by_the_rest": {"P–S": 1}, "atoms_tried": 3, "largest_move_of_the_rest_Å": 1.59}], "from_the_starting_surface": [{"leaves_as": "In(g)", "its_unpaired_electrons_in_r²SCAN+rVV10": 1, "energy_eV": {"r²SCAN+rVV10": 5.54, "RPBE": 4.17, "rev-vdW-DF2": 4.62, "HSE06": 5.3}, "methods_on_the_sign": "they agree", "bonds_cut": {"In–P": 3}, "net_bonds_gained_by_the_rest": {"P–P": 2, "In–P": -2}, "atoms_tried": 2, "largest_move_of_the_rest_Å": 1.55, "with_the_rest_in_its_lowest_known_form": {"about": "Another calculation reached a lower structure of the remaining atoms, by taking InO off the surface with added O (1 in the cell). Getting there from this one may take several hops, which weren't calculated.", "energy_eV": {"r²SCAN+rVV10": 5.02, "RPBE": 3.9, "rev-vdW-DF2": 4.41, "HSE06": 4.75}}}]}, "the_modified_layer": {"about": "All in r²SCAN+rVV10, as means over each group. For the surface's own atoms, two numbers are the values before and after the modification. Bonds are judged by distance. A back bond joins two of the starting surface's atoms, other than H and terminal groups, and counts as broken once it's 25% longer or another atom has gone into it. ICOHP (more negative for a stronger covalent bond, and not a bond energy) and the bond order ICOBI come from our DFT code's own, still provisional projection, and compare only between bonds of the same elements. Bader's charges are left out where their basins are in doubt. Löwdin's depend on the projection, and show only trends.", "added_atoms": [{"atoms": "4 S, bonded to 1 In and 1 P", "height_over_those_Å": 0.85, "Bader_charge_e": -0.78, "Löwdin_charge_e": -0.27, "S–In": {"length_Å": 2.504, "ICOHP_eV": -4.73, "ICOBI": 0.77}, "S–P": {"length_Å": 2.082, "ICOHP_eV": -7.08, "ICOBI": 1.06}}, {"atoms": "2 S, bonded to 3 In", "height_over_those_Å": 0.71, "Bader_charge_e": -0.93, "Löwdin_charge_e": -0.31, "S–In": {"length_Å": 2.534, "range_Å": [2.51, 2.57], "ICOHP_eV": -4.2, "ICOBI": 0.7}}], "lowest_and_highest_added_atom_over_the_starting_top_Å": [-0.25, 1.56], "mean_distance_to_the_nearest_like_added_atom_Å": {"S": 3.68}, "the_surface's_atoms": [{"atoms": "2 In, bonded to 1 S of the added atoms", "rise_Å": -0.09, "Bader_charge_e": [0.93, 1.06], "change_of_Löwdin_charge_e": 0.09, "back_bonds_an_atom": {"before": 4.0, "kept": 3.0, "broken": 1.0}, "kept_back_bonds": {"to": "P", "length_Å": [2.563, 2.552], "ICOHP_eV": [-4.35, -4.47], "ICOBI": [0.75, 0.781]}}, {"atoms": "4 In, bonded to 2 S of the added atoms", "rise_Å": 0.37, "Bader_charge_e": [0.87, 1.12], "change_of_Löwdin_charge_e": 0.0, "back_bonds_an_atom": {"before": 3.0, "kept": 2.0, "broken": 1.0}, "kept_back_bonds": {"to": "P", "length_Å": [2.514, 2.569], "ICOHP_eV": [-4.81, -4.33], "ICOBI": [0.883, 0.769]}}, {"atoms": "2 lifted P, bonded to 2 S of the added atoms", "rise_Å": 1.65, "Bader_charge_e": [-0.82, 0.79], "change_of_Löwdin_charge_e": 0.74, "back_bonds_an_atom": {"before": 3.0, "kept": 0.0, "broken": 3.0, "new": {"P": 1.0}}}], "broken_back_bonds_in_the_cell": 6}, "levels_eV": {"about": "The edges are the highest filled and lowest empty levels on the mesh, from the vacuum over the top face. The whole slab's are often states of its untreated back, so the upper half's take only levels with a third or more of their weight above about the starting slab's middle, and can jump by 1 eV or more as a level crosses that share. They are a thin slab's, which may be surface states, and aren't the bulk's ionisation energy or electron affinity.", "edges": {"r²SCAN+rVV10": {"before": {"whole_slab": [-5.41, -4.01], "upper_half": [-5.41, -4.01]}, "after": {"whole_slab": [-6.04, -4.63], "upper_half": [-6.04, -4.63]}}, "HSE06": {"before": {"whole_slab": [-5.6, -3.83], "upper_half": [-5.6, -3.83]}, "after": {"whole_slab": [-6.32, -4.51], "upper_half": [-6.32, -4.51]}}}, "rise_of_the_vacuum_level_over_the_held_atoms'_potential": {"r²SCAN+rVV10": 0.69, "RPBE": 0.68, "rev-vdW-DF2": 0.64, "HSE06": 0.77}}, "other_structures": {"others_that_r²SCAN+rVV10_relaxed_to_within_0.01_to_0.2_eV_a_cell": 1}, "structure": {"about": "Relaxed in r²SCAN+rVV10, in Cartesian Å, and without its 36 deepest atoms.", "cell": [[12.486, 0.0, 0.0], [0.0, 11.772, 0.0], [0.0, 0.0, 28.0]], "added": ["S 0.29 10.09 12.34", "S 12.19 4.20 12.34", "S 8.69 4.17 12.29", "S 3.80 10.06 12.29", "S 10.36 7.41 10.53", "S 2.13 1.53 10.53"], "others": ["P 2.05 8.95 12.43", "P 10.44 3.07 12.43", "P 6.38 7.50 10.86", "P 6.10 1.62 10.86", "P 2.00 7.49 10.61", "P 10.49 1.60 10.61", "In 0.11 0.03 10.55", "In 12.38 5.91 10.54", "In 4.18 11.75 10.46", "In 8.31 5.86 10.46", "In 4.27 6.34 10.27", "In 8.21 0.46 10.27", "In 6.20 2.87 8.61", "In 6.28 8.75 8.61", "P 4.15 4.44 8.57", "P 8.33 10.33 8.57", "In 2.07 2.96 8.46", "In 10.42 8.85 8.46", "P 12.48 10.34 8.45", "P 0.01 4.45 8.45", "In 10.43 2.97 8.42", "In 2.06 8.85 8.42", "P 8.30 4.35 8.42", "P 4.18 10.24 8.42"]}, "run_times": ["r²SCAN+rVV10 relaxation of the starting surface in our DFT code, with other functionals' single points (60 atoms): 1,436 s on 16 vCPUs (AMD EPYC 9755).", "r²SCAN+rVV10 relaxations of a gas in our DFT code, with other functionals' single points, 5 runs (1 to 3 atoms): 29 to 690 s each on 8 vCPUs (AMD EPYC).", "relaxations with the treatment undone, on the learned potential PET-MAD-S (1.6): 14 s on 16 vCPUs (Intel Xeon 6975P-C).", "r²SCAN+rVV10 relaxations of the surfaces that products leave behind, in our DFT code, with other functionals' single points, 2 runs (59 to 65 atoms): 3,367 to 4,675 s each on 16 vCPUs (AMD EPYC, Intel Xeon 6975P-C).", "HSE06 single points in our DFT code, from r²SCAN+rVV10's states (59 atoms): 3,872 s on 32 vCPUs (AMD EPYC 9755).", "basin hopping on the learned potentials PET-MAD-XS and PET-MAD-S (1.6), 3 runs (66 atoms): 680 to 1,290 s each on 16 vCPUs (AMD EPYC).", "random changes to structures, with no calculation: 4 s on 4 vCPUs (Intel Xeon).", "relaxations with a learned potential, and not DFT, 2 runs (66 atoms): 1 to 9 s each on one shared H100.", "r²SCAN+rVV10 relaxations of a coverage's candidates in our DFT code, with other functionals' single points (66 atoms): 3,432 s on 16 vCPUs (Intel Xeon 6975P-C).", "HSE06 single points in our DFT code, from r²SCAN+rVV10's states (66 atoms): 75 s on one H100."]}